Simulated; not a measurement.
{"material": "amorphous Sn₆₃Al₃₇ oxide", "family": "amorphous oxide semiconductors", "design": {"base": "Sn", "second": "Al", "second_percent": 37, "third": null, "third_percent": 0, "fourth": null, "fourth_percent": 0}, "nominal_atomic_percent": {"Al": 13.14, "O": 64.48, "Sn": 22.38}, "method": "The learned potential PET-MAD-S 1.6 cooled 6 melts of about 101 atoms (starting temperature 3500 to 3800 K) at 77 to 83 K/ps, with its pressure corrected to DFT's, to 45% of their starting temperature, and then to 300 K in a few ps. r²SCAN+rVV10 then relaxed each glass's atoms and volume at 0 K. Springs kept the hot anions from pairing. So fast a quench leaves more disorder than a real glass has, and the composition may really crystallise or unmix. VASP then calculated the cells in r²SCAN+rVV10 at one k-point, without spin. A cell counts as relaxed if no force is over 0.15 eV/Å. A learned potential proposes how the ions follow a strain or a field, and directions in which it slides are pinned. That can leave one cell's modulus a fifth too high. The moduli are Voigt's averages, an upper bound. Neighbours are counted within 1.32 times the cation's usual distance to its three nearest anions, and their means are over the cations. The mean bond length averages each kind of bond's median. The formation energy is from the elements' crystals and molecules, whose runs had their own cutoff and k-meshes, with no correction. The electrons' responses are plain r²SCAN's. The spectrum is of independent electrons on a finer mesh, with the empty bands raised by HSE06's shift. Tauc's line is fitted where α is 30,000 to 200,000 per cm, and no gap is given where it ends well below the cells' lowest transitions. The index is at 633 nm, from ε∞ in a finite field, with that spectrum's dispersion.", "check_against_measurements": {"summary": "Against measurements on dense films and bulk glasses of oxides and oxynitrides, this method's mean error, and its root-mean-square error in a change, were: density 1% low and 5% (45 cases); Young's modulus 18% low and 21% (29 cases); index 1% high and 3% (34 cases); dielectric constant κ 3% low and 37% (76 cases); Tauc gap 13% low and 23% (31 cases, and 1 with no value). Over amorphous materials of all sorts, they were 1% high and 2% for 50 bond lengths, and 1% high and 13% for 53 coordination numbers. No formation energy or thermal conductivity was compared.", "properties": {"density": {"bar": "met", "least_change_taken_as_resolved": "12%"}, "Young's modulus": {"bar": "missed, with an error in a change of 21% (23% among films), against a bar of 11% and 64% for predicting no change", "least_change_taken_as_resolved": "26%"}, "refractive index": {"bar": "missed, with an error in a change of 4.1% among films, against a bar of 3.5% and 19% for predicting no change", "least_change_taken_as_resolved": "7%"}, "dielectric constant κ": {"bar": "missed, with an error in a change of 37% (45% among films), against a bar of 15% and 90% for predicting no change", "least_change_taken_as_resolved": "57%"}, "mean bond length": {"bar": "missed, with an error in a change of 2.7% among films, against a bar of 2% and 22% for predicting no change", "least_change_taken_as_resolved": "4%"}, "mean coordination number": {"bar": "missed, with an error in a change of 13% (15% among films), against a bar of 10% and 69% for predicting no change", "least_change_taken_as_resolved": "17%"}}}, "density_g_per_cm3": {"mean": 5.582, "standard_error": 0.081, "cells": 6}, "youngs_modulus_gpa": {"mean": 137.012, "standard_error": 6.492, "cells": 6}, "refractive_index": {"mean": 1.94, "standard_error": 0.012, "cells": 4}, "static_dielectric_constant": {"mean": 12.466, "standard_error": 0.228, "cells": 4}, "tauc_gap_ev": {"mean": 2.858, "standard_error": 0.069, "cells": 4}, "mean_coordination": {"mean": 5.447, "standard_error": 0.036, "cells": 6}, "mean_bond_length_angstrom": {"mean": 1.987, "standard_error": 0.002, "cells": 6}, "formation_energy_ev_per_atom": {"mean": -2.216, "standard_error": 0.012, "cells": 6}, "reuss_lower_bound_on_youngs_modulus_gpa": 121.327, "neighbours": {"Al": {"O": {"number": 4.788, "median_distance_angstrom": 1.825}}, "O": {"Al": {"number": 0.982, "median_distance_angstrom": 1.825}, "Sn": {"number": 2.021, "median_distance_angstrom": 2.066}}, "Sn": {"O": {"number": 5.837, "median_distance_angstrom": 2.066}}}, "spectrum": {"note": "Near and below the gap it includes the defect states that so fast a quench leaves.", "photon_energy_ev": [1.9, 2.4, 2.9, 3.4, 3.9, 4.4, 4.9, 5.4, 5.9], "epsilon_2": [0.0, 0.008, 0.042, 0.129, 0.358, 0.677, 0.936, 1.204, 1.471]}, "notes_on_the_results": {"remarks": ["HSE06's highest filled and lowest empty levels at Γ, which may be a defect's, lie 2.60, 2.33, 2.99, 2.37 eV apart in the cells. It puts the six levels on each side of the gap 1.14 eV further apart, on average, than r²SCAN does.", "Tauc's line is fitted to the cells' mean r²SCAN spectrum of independent electrons, raised by that much, where α is 30,000 to 200,000 cm⁻¹. α first reaches 10,000 cm⁻¹ at 3.35 eV and 100,000 cm⁻¹ at 4.80 eV.", "The cells' own indices are 1.910, 1.956, 1.934, 1.960, and those cells' mean density is 5.551 g/cm³."]}, "run_times": ["melt and quench on the learned potential PET-MAD-S 1.6 (with VASP's single points, to correct its pressure), 6 runs (96 to 104 atoms): 1,956 to 4,177 s each on 16 vCPUs (AMD EPYC, Intel Xeon).", "r²SCAN+rVV10 relaxation in VASP, 6 runs (96 to 104 atoms): 373 to 700 s each on 16 vCPUs (AMD EPYC, Intel Xeon).", "r²SCAN response to a field in VASP, 4 runs (96 to 104 atoms): 1,517 to 3,248 s each on 16 vCPUs (AMD EPYC).", "r²SCAN response to a field in VASP (again, by damped steps, as the Born charges had missed their sum rule) (104 atoms): 6,571 s on 16 vCPUs (AMD EPYC).", "r²SCAN+rVV10 force constants in VASP, 4 runs (96 to 104 atoms): 606 to 1,045 s each on 16 vCPUs (AMD EPYC, Intel Xeon).", "r²SCAN+rVV10 elastic constants in VASP, 6 runs (96 to 104 atoms): 1,143 to 2,423 s each on 16 vCPUs (AMD EPYC).", "HSE06 levels in VASP, 4 runs (96 to 104 atoms): 245 to 522 s each on 16 vCPUs (AMD EPYC).", "r²SCAN optical spectrum in VASP, 4 runs (96 to 104 atoms): 859 to 3,883 s each on 16 vCPUs (AMD EPYC, Intel Xeon)."]}